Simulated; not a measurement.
{"formula": "Cu2AuZn2", "space_group": "C2/m", "property": "relaxed structure and formation energy", "method": {"name": "r²SCAN", "program": "dft", "known_error": "On alloys and other crystals with few anions or none in our tests, it missed measured formation enthalpies by 0.05 eV per atom and volumes by 1.5% on average. Its competing phases and elements may have used any of our builds. Put on one zero, their energies agreed within 0.13 meV per atom in nine of ten, but about one magnetic run in fifty ended in another state."}, "notes": ["A learned potential took the relaxation's first steps, and DFT finished it. No distortion of lower symmetry was looked for, except any that an order of spins or orbitals brings, so the crystal may be unstable against one.", "The values with spin–orbit coupling rest on a further run, with no atom moved. All the others leave it out.", "The hull is built from a list of measured and predicted phases of these elements, in the same method. Most of those were relaxed by a learned potential and then loosely by DFT, which in a few left the potential's cell as it was.", "In our tests the cohesive energies of 22 transition metals missed by 0.4 eV per atom on average, and a compound carries its elements' errors in proportion.", "The states at the Fermi level are averaged over about 0.1 eV.", "The formation energy is relative to fcc Cu, fcc Au and hcp Zn.", "Our list of phases has no other structure of this formula, so none was compared."], "structure": {"cell": {"a": 8.276, "b": 3.704, "c": 5.962, "beta": 132.07}, "sites": [["Cu", "4i", 0.1954, 0, 0.5954], ["Au", "2a", 0, 0, 0], ["Zn", "4i", 0.4109, 0, 0.2199]], "relaxed_in": "r²SCAN", "before_relaxation": {"source": "a calculated one from the Alexandria database", "space_group": "C2/m", "cell": {"a": 8.252, "b": 3.813, "c": 5.962, "beta": 130.89}, "sites": [["Cu", "4i", 0.1968, 0, 0.5969], ["Au", "2a", 0, 0, 0], ["Zn", "4i", 0.4106, 0, 0.2196]]}}, "values": {"formation_energy_eV_per_atom": -0.137, "energy_above_hull_meV_per_atom": 8, "cohesive_energy_eV_per_atom": 2.97, "band_gap_eV": 0.0, "states_at_fermi_level_per_eV_per_atom": 0.23, "unenhanced_sommerfeld_coefficient_mJ_per_K2_per_mol_of_atoms": 0.55, "density_g_per_cm3": 11.13, "volume_Å3_per_atom": 13.57, "magnetic_order": "none", "formation_energy_with_spin_orbit_eV_per_atom": -0.147, "band_gap_with_spin_orbit_eV": 0.0, "states_at_fermi_level_with_spin_orbit_per_eV_per_atom": 0.23, "dimensions_of_bonding": 3, "is_polar": false, "nearest_neighbours_Å": {"Cu–Zn": 2.59, "Au–Zn": 2.64}, "neighbours": {"Cu": "6 Zn at 2.59 to 2.85 Å, 3 Cu (1 at 2.61 and 2 at 2.63 Å) and 3 Au (2 at 2.73 and 1 at 2.74 Å) [cuboctahedron]", "Au": "6 Zn (4 at 2.64 and 2 at 2.70 Å) and 6 Cu (4 at 2.73 and 2 at 2.74 Å) [cuboctahedron]", "Zn": "6 Cu at 2.59 to 2.85 Å, 3 Zn (1 at 2.59 and 2 at 2.84 Å) and 3 Au (2 at 2.64 and 1 at 2.70 Å) [cuboctahedron]"}, "shortest_distances_of_other_pairs_Å": {"Au–Au": 3.7}, "lowest_mixture_of_other_formulas": [{"formula": "CuAuZn2", "space_group": "I-4m2", "share_of_atoms": 0.4, "formation_energy_eV_per_atom": -0.172, "structure_is_from": "Alexandria"}, {"formula": "Cu3Zn", "space_group": "I4/mmm", "share_of_atoms": 0.4, "formation_energy_eV_per_atom": -0.076, "structure_is_by_analogy": true}, {"formula": "AuZn", "space_group": "P2_13", "share_of_atoms": 0.2, "formation_energy_eV_per_atom": -0.232, "structure_is_by_analogy": true}], "energy_above_that_mixture_meV_per_atom": 8}, "notes_on_the_results": {"notes": ["The CuAuZn₂ in the mixture lies 15 meV per atom below a measured form, which is in space group Fm-3m (COD 1510118).", "The AuZn in the mixture lies 10 meV per atom below a measured form, which is in space group Pm-3m (COD 1510322).", "The relaxed crystal is itself among the listed phases, one from Alexandria.", "No lower state came from starting with parallel spins."]}, "run_times": {"relaxation_and_ground_state": ["The learned potential PET-MAD, first guess at the structure, which DFT may not use (5 atoms): 15 s on 4 vCPUs (AMD EPYC).", "r²SCAN single point, 5 runs (5 atoms): from 9 s (144 k-points, spin-polarised) to 20 s (1,296 k-points) on 4 vCPUs (AMD EPYC), summing to 70 s.", "r²SCAN relaxation, 2 runs (5 atoms): 11 s (600 k-points, 7 steps) and 15 s (1,296 k-points, 6 steps) on 16 vCPUs (AMD EPYC).", "r²SCAN single point with band energies (5 atoms, 672 k-points, bands at 814 k-points): 11 s on 16 vCPUs (AMD EPYC).", "r²SCAN single point with density of states (5 atoms, 288 k-points, 2,304-point k-mesh for the density of states): 8 s on 16 vCPUs (AMD EPYC).", "r²SCAN+SOC single point with density of states (5 atoms, 288 k-points, 2,304-point k-mesh for the density of states): 24 s on 16 vCPUs (AMD EPYC).", "Together these used 24 vCPU-minutes."]}}